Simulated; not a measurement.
{"formula": "WMoS4", "space_group": "P-6m2", "property": "band gap", "method": {"name": "HSE06, without phonons or spin–orbit coupling, but for the values that name the coupling", "program": "dft", "known_error": "In our tests on 150 semiconductors to which it gave 1 to 4 eV, HSE06 missed the measured gap by 0.3 eV on average, and was up to about 1 eV too narrow in ionic ones."}, "notes": ["The change that spin–orbit coupling makes to the gap is from HSE06 made self-consistent with it."], "structure": {"cell": {"a": 3.171, "c": 12.464}, "sites": [["W", "1a", 0, 0, 0], ["Mo", "1d", "1/3", "2/3", 0.5], ["S", "2g", 0, 0, 0.3751], ["S", "2h", "1/3", "2/3", 0.1253]], "relaxed_in": "r²SCAN+rVV10", "starting_structure": "a calculated one from the Alexandria database"}, "values": {"band_gap_eV": 1.36, "gap_type": "indirect", "valence_top_at": "Γ", "conduction_bottom_at": "K", "least_direct_gap_eV": 1.91, "least_direct_gap_at": "K", "band_gap_with_spin_orbit_eV": 1.34, "least_direct_gap_with_spin_orbit_eV": 1.65}, "measured": ["Measured on MoWS4 (alloy, P63/mmc): band gap 1.4 eV (photoluminescence at ambient conditions).", "Measured on Mo0.5W0.5S2 (alloy, P63/mmc): smallest direct gap 1.86 eV (300 K, A exciton transition energy, exciton binding not added).", "Measured on MoWS4 (alloy, P63/mmc): smallest direct gap 1.92 eV (80 K, reflectance).", "Measured on MoWS4 (alloy, P63/mmc): smallest direct gap 1.85 eV (photoluminescence)."], "ground_state": {"method": "r²SCAN+rVV10", "program": "dft", "energy_above_hull_meV_per_atom": 0, "band_gap_eV": 0.99, "band_gap_with_spin_orbit_eV": 0.97, "magnetic_order": "none"}, "notes_on_the_results": {"notes": ["The remaining notes are on the crystal's structure and ground state.", "The crystal's relaxation began in space group P3m1 with 6 atoms in the primitive cell, and ended within 0.03 Å of the higher symmetry of space group P-6m2."]}, "run_times": {"this_property": ["HSE06 single point with band energies (6 atoms, 225 k-points, bands at 3 k-points): 24 s on 16 vCPUs (AMD EPYC).", "HSE06 single point (6 atoms, 225 k-points): 26 s on 16 vCPUs (AMD EPYC).", "HSE06 single point (6 atoms, 36 k-points): 6 s on 16 vCPUs (AMD EPYC).", "HSE06+SOC single point (6 atoms, 36 k-points): 23 s on 16 vCPUs (AMD EPYC).", "Together these used 21 vCPU-minutes."]}}